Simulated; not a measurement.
{"formula": "Ru2Si3", "space_group": "Pbcn", "property": "orbital make-up of the electronic states", "method": {"name": "r²SCAN, with Löwdin's projections of the states", "program": "our DFT code", "known_error": "In our tests on 61 crystals, our DFT code and VASP agreed within 0.05 eV on a centre and 1 point on a share nine times in ten, but another choice of orbitals often changes a share by 10 to 60% of itself, and typically moves a centre by 0.1 eV, or by 0.3 for an early metal's d and 0.7 for a metal's p."}, "notes": ["Our DFT code projects the states on free atoms' orbitals, made orthogonal by Löwdin's method, and our own script averages over energy, so counts and shares are approximate.", "A shell's centre is the mean energy of the middle 80% of its filled states, over all its element's atoms, and its marks are the means around their 10% and 90% points. Its count includes its share of the bonds, so a formally empty shell has one too.", "Energies are from the valence-band top, and states are counted down to −12 eV, or −17 for Si 3p. A shell may have gaps between its marks, so its centre is a mean and needn't be a level. Weight in a distant band can pull a mark far out, and the centre too.", "The shares of the highest filled and the lowest empty state are means over any states that are degenerate with them. Those within 0.3 eV can differ, since a flatter band nearby can outweigh that state.", "The rest of the states lies in shells that aren't named, such as most elements' outer s, or in no orbital, as between the atoms. Most metals' empty p shells aren't projected on, so their neighbours' counts and shares take in part of that weight.", "The remaining notes are on the crystal's structure and ground state.", "In an intermetallic compound, boride, carbide or silicide of a transition metal, the gap in r²SCAN can be too wide as well as too narrow."], "caution": "The crystal's structure or ground state is in some doubt; see the notes after the results.", "values": {"filled_shells": {"Ru 4d": {"electrons_per_atom": 7.5, "centre_eV": -3.14, "lower_mark_eV": -6.3, "upper_mark_eV": -1.1}, "Si 3p": {"electrons_per_atom": 2.5, "centre_eV": -4.32, "lower_mark_eV": -9.1, "upper_mark_eV": -1.4}}, "shares_within_0.3_eV_of_the_valence_band_top_percent": {"Si 3p": 65, "Ru 4d": 17, "the rest": 18}, "shares_within_0.3_eV_of_the_conduction_band_bottom_percent": {"Ru 4d": 67, "Si 3p": 26, "the rest": 7}, "shares_of_the_highest_filled_state_percent": {"Si 3p": 72, "Ru 4d": 10, "the rest": 18}, "shares_of_the_lowest_empty_state_percent": {"Ru 4d": 72, "Si 3p": 22, "the rest": 6}}, "structure": {"cell": {"a": 11.084, "b": 8.946, "c": 5.537}, "sites": [["Ru", "4c", 0, 0.0399, 0.25], ["Ru", "4c", 0, 0.5761, 0.25], ["Ru", "8d", 0.2457, 0.1877, 0.2372], ["Si", "8d", 0.0739, 0.2061, 0.9427], ["Si", "8d", 0.1328, 0.3971, 0.3964], ["Si", "8d", 0.1792, 0.0631, 0.5869]], "relaxed_in": "r²SCAN", "starting_structure": "a calculated one from the Materials Project"}, "ground_state": {"method": "r²SCAN", "program": "our DFT code", "energy_above_hull_meV_per_atom": 0, "magnetic_order": "none"}, "notes_on_the_results": {"notes": ["The remaining notes are on the crystal's structure and ground state.", "Learned potentials relaxed some other structures of this formula and put them higher, and DFT didn't calculate them, so one may still be lower."]}, "run_times": {"this_property": ["Our DFT code, r²SCAN single point with density of states (40 atoms, 72 k-points, 350-point k-mesh for the density of states): 91 s on 16 vCPUs (AMD EPYC)."]}}